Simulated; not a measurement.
{"formula": "Fe2Al3Si", "space_group": "Fd-3m", "property": "surface energy and work function", "of": {"face": "(1 1 1)", "terminations": ["Si, with 3 Al at 0.47 Å beneath it as cut", "3 Al, with 3 Fe at 1.29 Å beneath it as cut"]}, "method": {"name": "r²SCAN on a slab", "program": "dft"}, "notes": ["The cut breaks 12.0 Al–Al (2.78 Å), 12.0 Fe–Al (2.47 Å), 6.0 Al–Si (2.65 Å) and 6.0 Fe–Si (2.36 Å) bonds per nm², besides 24.1 Al–Al (3.06 Å) contacts, for the two new faces together.", "The slab's two sides differ, so its energy and stress are their means, and any pair of numbers is in the order of the terminations.", "The slab is bare and stoichiometric. A learned potential (PET-OMat) chose its cut and starting positions, from which r²SCAN relaxed it, with its middle held.", "The remaining notes are on the crystal's structure and ground state.", "r²SCAN puts the magnetic metals Cr, Fe and Co too low in energy beside many of their compounds, so one that has been made can seem unstable, most of all where that element is among its competing phases.", "r²SCAN can give a metal moments that are too large, or that the real one lacks, and can choose the wrong order."], "caution": "Some of these results are doubtful; see the notes after them.", "values": {"mean_surface_energy_J_per_m2": null, "work_function_eV": null}, "structure": {"origin_choice": 2, "cell": {"a": 10.727}, "sites": [["Fe", "32e", 0.2148, 0.2148, 0.2148], ["Al", "48f", 0.4232, 0.125, 0.125], ["Si", "16c", 0, 0, 0]], "relaxed_in": "r²SCAN", "starting_structure": "a calculated one from the Materials Project", "slab": {"atoms": 48, "thickness_A": 12.4, "surface_cell": {"a": 7.58, "b": 7.58, "gamma": 120.0}}}, "ground_state": {"method": "r²SCAN", "program": "dft", "energy_above_hull_meV_per_atom": 8, "magnetic_order": "antiferromagnetic"}, "notes_on_the_results": {"notes": ["The slab, or the cell that it's set against, may not have kept the crystal's state of spins and orbitals. So its figures are unreliable, and none is given as a value."], "on_the_method": {"known_error": "None applies, since it gives no value."}}, "run_times": {"this_property": ["The learned potential PET-OMat, first guess at the structure, which DFT may not use (24 atoms): 8 s on 4 vCPUs (AMD EPYC).", "The learned potential PET-OMat, screening and relaxations of candidate slabs, 4 runs: from 63 s (at most 96 atoms, 1 face) to 3.1 min (at most 96 atoms, 4 faces) on 16 vCPUs (AMD EPYC), summing to 6.8 min.", "r²SCAN relaxation in a fixed cell, 6 runs (spin-polarised, cell with vacuum): from 13 min (48 atoms, 25 k-points, 10 steps) to 2.0 h (96 atoms, 15 k-points, 10 steps) on 16 vCPUs, summing to 3.7 h.", "r²SCAN single point, 8 runs (spin-polarised): from 3.4 min (48 atoms, 64 k-points, cell with vacuum) to 34 min (72 atoms, 48 k-points, cell with vacuum) on 16 vCPUs, summing to 1.7 h.", "r²SCAN single point, 2 runs (spin-polarised): 18 min (96 atoms, 40 k-points, cell with vacuum) and 55 min (48 atoms, 440 k-points) on 32 vCPUs.", "Together these used 126 vCPU-hours.", "These runs were for 6 cuts of its faces together."]}}